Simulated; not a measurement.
{"formula": "BaMgO2", "space_group": "P3_121", "property": "Pockels effect", "method": {"name": "r²SCAN perturbation theory for χ⁽²⁾, the Raman tensors, the Born charges and the vibrations at Γ, in a clamped cell at 0 K and at low optical frequency", "program": "The DFT code, with our own scripts for combining those by Veithen, Gonze and Ghosez's formula", "known_error": "In our tests on ten bulk crystals with gaps over 1.5 eV in r²SCAN, a main entry was typically 16% from the measured one and 0.6 to 1.3 times it, but three or four times off against films of AlN and GaN, and other entries were rougher."}, "notes": ["r is in Voigt's notation, with x along a and z along c. Symmetry gives the entries that aren't listed, and all change sign in the inverted crystal.", "Each largest value is over all polarisations of the light and directions of the field. The field's sense, which isn't given, is the one that makes r positive, and its parts' signs follow that.", "A field E changes the refractive index n by −n³rE/2.", "The remaining notes are on the crystal's structure and ground state.", "The gap in r²SCAN is typically 20 to 30% too narrow, by our tests."], "structure": {"cell": {"a": 5.901, "c": 6.753}, "sites": [["Ba", "3a", 0.3453, 0, "1/3"], ["Mg", "3b", 0.4248, 0, "5/6"], ["O", "6c", 0.1308, 0.702, 0.9599]], "relaxed_in": "r²SCAN", "starting_structure": "a calculated one from the Materials Project"}, "values": {"largest_r_pm_per_V": 3.64, "largest_n3r_pm_per_V": 22.6, "largest_n3r_over_the_permittivity_along_the_field_pm_per_V": 1.93, "of_the_largest_r": {"light_polarised": "along a", "field": "along a", "electrons_part_pm_per_V": 0.88, "ions_part_pm_per_V": 2.76, "clamped_permittivity_along_the_field": 11.7, "vibrations_that_give_most": [{"frequency_cm-1": 165, "part_pm_per_V": 2.2, "kinetic_energy": "48% on O, 31% on Ba and 20% on Mg"}, {"frequency_cm-1": 347, "part_pm_per_V": 0.43, "kinetic_energy": "75% on O and 24% on Mg"}]}, "r_pm_per_V": {"r11": -3.64, "r41": -0.09}, "electrons_parts_pm_per_V": {"r11": -0.88, "r41": 0.0}, "ions_parts_pm_per_V": {"r11": -2.76, "r41": -0.09}, "refractive_indices_for_light_polarised": {"across c": 1.837, "along c": 1.858}}, "ground_state": {"method": "r²SCAN", "program": "dft", "energy_above_hull_meV_per_atom": 55, "magnetic_order": "none"}, "notes_on_the_results": {"notes": ["The electrons' response keeps r²SCAN's own gap, which is about 3.8 eV on its k-mesh, though a mesh can miss the band edges. The cell is clamped, as above its acoustic resonances, so the part that a piezoelectric strain adds is left out.", "The product n³r is largest for about the same light and field as r.", "The ratio of n³r to the clamped permittivity along the field is largest for about the same light and field as r."]}, "run_times": {"this_property": ["r²SCAN DFPT Raman tensors and χ⁽²⁾ with their ground state (12 atoms, 3×3×3 k-mesh, 4×4×4 k-mesh for the density and further k-points of its own for the field's response): 36 s on 16 vCPUs (AMD EPYC).", "r²SCAN DFPT Γ-point phonons, permittivity and Born charges with their ground state (12 atoms, 4×4×4 k-mesh, further k-points of its own for the field's response): 39 s on 4 vCPUs (AMD EPYC 9R45).", "Together these used 12 vCPU-minutes."]}}